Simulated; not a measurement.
{"series": "Y at the interfaces of Mo (bcc)", "what_changes": "the other material or the faces that meet", "about": "These values are gathered from the members' own records, and the series may have further members that aren't given here. A pair of members is compared in the methods that have both. The methods disagree on it if two put it in opposite orders, each by more than any stated margin, and it's otherwise too close to tell if one is within that margin. Signs are counted likewise. A percentage is null where the mean size is within the margin. Agreement between methods doesn't show that they're right.", "quantities": [{"quantity": "segregation energy, in eV: the guest's lowest form at the interface less its lowest in the bulk, so negative where it's bound", "methods_and_checks": ["r²SCAN relaxations, from a learned potential's search, with the other methods as single points on those structures, scaled to their own lattices. They're at 0 K, with one guest in a small periodic cell. In our tests on 6 cases at interfaces, twice the area moved the lowest segregation energy by 0.04 eV on average (8% of the mean size, and at most 0.11 eV), and the change in the work of separation by 0.07 eV on average (8% of the mean size, and at most 0.18 eV). Harder searches on other potentials found a form over 0.05 eV lower, in the bulk or at the interface, in none of 20 random cases, and on the faces in 4 of 20. None of those tests had a compound wire or SiO2. Too few measurements could be compared to pass or fail our segregation energies at interfaces. Against the only one, a loosely measured enthalpy at Al's interface with Al₂O₃, r²SCAN bound the guest too weakly, by 57% of the measured size."], "members": [{"member": "coincidence interface of Mo(110) with Al-terminated α-Al2O3(0001)", "r²SCAN": -3.72, "PBEsol": -3.17, "RPBE": -3.37}, {"member": "coincidence interface of Mo(001) with TiN(001)", "r²SCAN": -2.63, "PBEsol": -2.47, "RPBE": -2.45}, {"member": "coincidence interface of Mo(110) with TiN(001)", "r²SCAN": -1.69, "PBEsol": -1.64, "RPBE": -1.61}], "agreement": {"margin": 0.05, "all methods": {"on_each_member's_sign": {"agree": 3, "disagree": 0}, "on_each_pair's_order": {"agree": 3, "disagree": 0}}, "PBEsol against r²SCAN": {"on_each_member's_sign": {"agree": 3, "disagree": 0}, "on_each_pair's_order": {"agree": 3, "disagree": 0}, "mean_difference": 0.253, "mean_absolute_difference_as_percent_of_the_mean_size": 9.5, "mean_absolute_difference_in_changes_between_members_as_percent_of_their_mean_size": 24.6}, "RPBE against r²SCAN": {"on_each_member's_sign": {"agree": 3, "disagree": 0}, "on_each_pair's_order": {"agree": 3, "disagree": 0}, "mean_difference": 0.203, "mean_absolute_difference_as_percent_of_the_mean_size": 7.6, "mean_absolute_difference_in_changes_between_members_as_percent_of_their_mean_size": 13.3}}}, {"quantity": "change in the ideal work of separation, in eV for each guest, when the interface is parted into two free faces, with the guest on the face of the wire", "methods_and_checks": ["r²SCAN relaxations, from a learned potential's search, with the other methods as single points on those structures, scaled to their own lattices. They're at 0 K, with one guest in a small periodic cell. In our tests on 6 cases at interfaces, twice the area moved the lowest segregation energy by 0.04 eV on average (8% of the mean size, and at most 0.11 eV), and the change in the work of separation by 0.07 eV on average (8% of the mean size, and at most 0.18 eV). Harder searches on other potentials found a form over 0.05 eV lower, in the bulk or at the interface, in none of 20 random cases, and on the faces in 4 of 20. None of those tests had a compound wire or SiO2. This sort missed its lab check, of the sign of a guest's effect on adhesion. With the guest in the lowest form that counted on either face, r²SCAN (in some cases r²SCAN+rVV10) had the right sign in 12 of 13 cases where it lowers a measured adhesion, and in 6 of 11 where it raises one (3 of 11 before we found values on oxides' faces unsound, and stopped counting them). With the guest kept on the wire's face those were 9 of 13 and 9 of 11. Most of the measurements are loose, and a bare face can be far more reactive than a real one."], "members": [{"member": "coincidence interface of Mo(110) with Al-terminated α-Al2O3(0001)"}, {"member": "coincidence interface of Mo(001) with TiN(001)", "note": "In r²SCAN, on the faces, the final single point has forces of up to 0.31 eV/Å, so the form may lie somewhat lower.", "r²SCAN": -1.11, "PBEsol": -1.1, "RPBE": -0.96}, {"member": "coincidence interface of Mo(110) with TiN(001)", "note": "Relaxed again without the guest, the host of the form on the Mo ends in another form, 1.51 eV below the clean parted cell in r²SCAN. The guest's energies there count from that host. If it takes that form only once the guest has gone, they're too high by as much. So its faces are metastable, and the value of a guest that disturbs them is unsure by up to about 1.6 eV.", "r²SCAN": -1.69, "PBEsol": -1.65, "RPBE": -1.49}]}, {"quantity": "change in the ideal work of separation, in eV for each guest, when the interface is parted into two free faces, with the guest on the face of the other material", "methods_and_checks": ["r²SCAN relaxations, from a learned potential's search, with the other methods as single points on those structures, scaled to their own lattices. They're at 0 K, with one guest in a small periodic cell. In our tests on 6 cases at interfaces, twice the area moved the lowest segregation energy by 0.04 eV on average (8% of the mean size, and at most 0.11 eV), and the change in the work of separation by 0.07 eV on average (8% of the mean size, and at most 0.18 eV). Harder searches on other potentials found a form over 0.05 eV lower, in the bulk or at the interface, in none of 20 random cases, and on the faces in 4 of 20. None of those tests had a compound wire or SiO2. This sort missed its lab check, of the sign of a guest's effect on adhesion. With the guest in the lowest form that counted on either face, r²SCAN (in some cases r²SCAN+rVV10) had the right sign in 12 of 13 cases where it lowers a measured adhesion, and in 6 of 11 where it raises one (3 of 11 before we found values on oxides' faces unsound, and stopped counting them). With the guest kept on the wire's face those were 9 of 13 and 9 of 11. Most of the measurements are loose, and a bare face can be far more reactive than a real one."], "members": [{"member": "coincidence interface of Mo(001) with TiN(001)", "note": "In r²SCAN, on the faces, the final single point has forces of up to 0.31 eV/Å, so the form may lie somewhat lower.", "r²SCAN": 2.57, "PBEsol": 2.69, "RPBE": 2.62}, {"member": "coincidence interface of Mo(110) with TiN(001)", "note": "Relaxed again without the guest, the host of the form on the Mo ends in another form, 1.51 eV below the clean parted cell in r²SCAN. The guest's energies there count from that host. If it takes that form only once the guest has gone, they're too high by as much. So its faces are metastable, and the value of a guest that disturbs them is unsure by up to about 1.6 eV.", "r²SCAN": 1.88, "PBEsol": 1.95, "RPBE": 1.94}], "agreement": {"margin": 0.05, "all methods": {"on_each_member's_sign": {"agree": 2, "disagree": 0}, "on_each_pair's_order": {"agree": 1, "disagree": 0}}, "PBEsol against r²SCAN": {"on_each_member's_sign": {"agree": 2, "disagree": 0}, "on_each_pair's_order": {"agree": 1, "disagree": 0}, "mean_difference": 0.095, "mean_absolute_difference_as_percent_of_the_mean_size": 4.3, "mean_absolute_difference_in_changes_between_members_as_percent_of_their_mean_size": 7.2}, "RPBE against r²SCAN": {"on_each_member's_sign": {"agree": 2, "disagree": 0}, "on_each_pair's_order": {"agree": 1, "disagree": 0}, "mean_difference": 0.055, "mean_absolute_difference_as_percent_of_the_mean_size": 2.5, "mean_absolute_difference_in_changes_between_members_as_percent_of_their_mean_size": 1.4}}}]}